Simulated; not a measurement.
{"formula": "SrCrF6", "space_group": "C2/m", "property": "quasiparticle band gap", "method": {"name": "G₀W₀ from r²SCAN, without phonons or spin–orbit coupling, but for the values that name the coupling", "program": "VASP 6.6.1", "known_error": "In our tests on 16 magnetic insulators of 3d metals, G₀W₀ from r²SCAN missed the measured gap, mostly an optical one, by 0.35 eV on average and by 1.1 at worst, and was usually too narrow."}, "notes": ["The d orbitals of Cr are filled as in the ground state, but neither r²SCAN nor G₀W₀ has a U.", "Excitations within a partly filled d shell can absorb light far below this gap.", "VASP gives the quasiparticle levels, in the ground state's magnetic order, and our own scripts extrapolate them in k-points and basis and interpolate them between k-points.", "Coordinates of k are in the reciprocal axes of the conventional cell.", "The remaining notes are on the crystal's structure and ground state.", "r²SCAN+U can choose the wrong magnetic order, or give one to a crystal that really has none.", "With a U, an order of the d orbitals can distort a crystal far more than it really does."], "caution": "Some of these results are doubtful; see the notes after them.", "values": {"band_gap_eV": 3.24, "gap_type": "direct, or nearly so", "valence_top_at": "zone-boundary point k = (0, 1, 0)", "conduction_bottom_at": "zone-boundary point k = (0, 1, 0)", "least_direct_gap_eV": 3.24, "numerical_error_eV": 0.13, "band_gap_with_spin_orbit_eV": 3.23, "band_gap_in_r²SCAN_eV": 0.65, "distance_between_the_two_spins'_valence_tops_eV": 1.99, "distance_between_the_two_spins'_conduction_bottoms_eV": 1.39, "quasiparticle_weight_at_valence_top": 0.71, "quasiparticle_weight_at_conduction_bottom": 0.7}, "structure": {"cell": {"a": 6.209, "b": 7.19, "c": 4.6, "beta": 103.1}, "sites": [["Sr", "2a", 0, 0, 0], ["Cr", "2d", 0, 0.5, 0.5], ["F", "4i", 0.219, 0, 0.5764], ["F", "8j", 0.1013, 0.3251, 0.7798]], "relaxed_in": "r²SCAN+U (U = 1 eV on Cr)", "starting_structure": "a measured one from the Crystallography Open Database"}, "ground_state": {"method": "r²SCAN+U", "program": "our DFT code", "energy_above_hull_meV_per_atom": 0, "band_gap_eV": 0.99, "magnetic_order": "ferromagnetic", "kind_of_order_is_decided_in_this_method": false}, "notes_on_the_results": {"notes": ["Both edges belong to the majority spin.", "Other k-points, in another valley or along a flat band, lie so near an edge in energy that whether the gap is direct is too close to tell.", "The valence top of the majority spin lies 1.99 eV above the other spin's, and the conduction bottom of the majority spin lies 1.39 eV below the other spin's. The two bottoms lie 1.51 eV apart in r²SCAN+U and 1.40 eV apart in r²SCAN.", "By their charge within the atoms' spheres, the states at the top are 61% Cr d and 33% F p, and those at the bottom 76% Cr d and 16% F p. Those at the other spin's bottom are 81% Cr d and 11% F p. In these runs r²SCAN's own gap is 0.65 eV. The electrons' permittivity ε∞, in the RPA on r²SCAN's orbitals, is 2.7 on the finest mesh. The quasiparticles' weights Z are 0.71 at the top and 0.70 at the bottom.", "Convergence: meshes of 8 and 12 k-points, with the screening and the empty bands cut off at 100 eV, put the two edge states 3.42 eV apart. Extrapolating the mesh changes that by +0.08 eV, and extrapolating the basis by −0.25 eV. These steps are numerical, and only their sum is G₀W₀'s gap. The basis's effect was found on a coarse mesh, with cutoffs of up to 400 eV, and carried to these states by a fit on their orbitals. The gap's numerical error is about ±0.13 eV, mostly from the k-mesh. The error of the conduction bottoms' distance is about ±0.08 eV.", "With spin–orbit coupling and the spins along c, the gap is 3.23 eV and the two spins' conduction bottoms lie 1.41 eV apart. The shifts are those of like states in self-consistent r²SCAN+U, at the edges' k-points and others near them in energy. That run has a U of 4 eV, starts from the collinear filling of the d orbitals, and tries no other.", "The remaining notes are on the crystal's structure and ground state.", "The crystal's relaxation began in space group R-3m with 8 atoms in the primitive cell, and didn't keep that symmetry.", "The magnetic order is undecided, since the lowest states are too close to rank with confidence.", "The gap depends on the order: in r²SCAN+U and on the same k-points, another state, with opposed spins and no net moment, has a gap that is 0.14 eV wider."]}, "run_times": {"this_property": ["Our DFT code, r²SCAN+U single point with band energies (8 atoms, 384 k-points, bands at 3 k-points, spin-polarised): 9 s on 16 vCPUs (AMD EPYC)."]}}